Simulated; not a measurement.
{"formula": "AgNiCoF6", "space_group": "C2/c", "property": "altermagnetism and spin splitting", "method": {"name": "r²SCAN+U (U = 2.4 eV on Ni and 2.3 eV on Co)", "program": "dft", "known_error": "Its classing of a given order agreed with a second analysis for all 137 antiferromagnets in our tests, so it is as sure as the calculated order and structure."}, "notes": ["These values belong to the calculated collinear order, which may well not be the real one, and another order would have others.", "The remaining notes are on the crystal's structure and ground state.", "The crystal's structure is within 0.1 Å of space group P-31c.", "In our tests on five chlorides and bromides, the gap in r²SCAN with a U was up to 1.5 eV too narrow. We have tested no fluoride, whose gap may be several eV too narrow.", "r²SCAN+U can choose the wrong magnetic order, or give one to a crystal that really has none.", "With a U, an order of the d orbitals can distort a crystal far more than it really does."], "structure": {"cell": {"a": 5.242, "b": 9.094, "c": 10.004, "beta": 90.52}, "sites": [["Ag", "4a", 0, 0, 0], ["Ni", "4e", 0, 0.3301, 0.25], ["Co", "4e", 0, 0.6653, 0.25], ["F", "8f", 0.1343, 0.4963, 0.8537], ["F", "8f", 0.1761, 0.1882, 0.8547], ["F", "8f", 0.1912, 0.1803, 0.3569]], "relaxed_in": "r²SCAN+U (U = 2.4 eV on Ni and 2.3 eV on Co)", "starting_structure": "a calculated one from the Alexandria database"}, "values": {"is_altermagnet": false, "largest_spin_moment_within_a_sphere_μB": 3.09}, "ground_state": {"method": "r²SCAN+U", "program": "dft", "energy_above_hull_meV_per_atom": 35, "magnetic_order": "antiferromagnetic"}, "notes_on_the_results": {"notes": ["In the calculated order, spins are parallel out to 3.02 Å, and opposed in all of the Co–Ni pairs at 3.05 Å. The real crystal's pattern can be another.", "It isn't an altermagnet, since a translation takes one spin's atoms to the other's, which makes the two spins' bands the same at every k-point. None of the orders that were searched is one.", "The remaining notes are on the crystal's structure and ground state.", "The crystal's relaxation began in space group P-31c with 18 atoms in the primitive cell, and didn't keep that symmetry."]}}